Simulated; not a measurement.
{"formula": "ScTi3", "space_group": "P6_3/mmc", "property": "magnetic moments under pressure", "method": {"name": "r²SCAN, from cells of slightly less and more volume with the shape and atoms relaxed, at 0 K", "program": "dft", "known_error": "In our tests of r²SCAN on three strongly magnetic metals, the net moment's fall with pressure was within 12% of the measured one in two of them, but three times too small in YFe₂, and in 29 crystals whose d ln m/d ln V was 1 or more, another meta-GGA found no magnetic order in half, and typically differed by a factor of two in the rest."}, "caution": "The crystal's structure or ground state is in some doubt; see the notes after the results.", "values": {"log_moment_slope_with_log_volume": null, "hydrostatic_bulk_modulus_GPa": 87.9}, "structure": {"cell": {"a": 6.077, "c": 4.713}, "sites": [["Sc", "2c", "1/3", "2/3", 0.25], ["Ti", "6h", 0.8391, 0.6782, 0.25]], "relaxed_in": "r²SCAN", "starting_structure": "a calculated one from the Open Quantum Materials Database"}, "ground_state": {"method": "r²SCAN", "program": "dft", "energy_above_hull_meV_per_atom": 75, "magnetic_order": "ferrimagnetic", "kind_of_order_is_decided_in_this_method": false}, "notes_on_the_results": {"notes": ["With 2% less and more volume (steps of 0.02 in ln V), and the shape and atoms relaxed, in the same magnetic order, the pressure changes by +1.87 and −1.65 GPa, which is a bulk modulus of 87.9 GPa. Each 1% of volume changes a by 0.30% and c by 0.40%.", "The moments are lost when squeezed, so no slope is given. From the squeezed cell to the stretched one, the integral of the spin density's size is 0.000, 0.165 and 0.285 μB per atom.", "The remaining notes are on the crystal's structure and ground state.", "The magnetic order is undecided, since the lowest states are too close to rank with confidence. DFT often gives a metal weak moments that the real one lacks, so this one's may not be real."]}, "run_times": {"this_property": ["r²SCAN relaxation in a fixed cell, 10 runs (8 atoms, 704 k-points, spin-polarised): from 27 s (2 steps) to 54 s (4 steps) on 16 vCPUs (AMD EPYC), summing to 7.4 min."]}}